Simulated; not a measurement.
{"formula": "NiFeTe2", "space_group": "P-4m2", "property": "Bader charges", "method": {"name": "r²SCAN+rVV10, with Bader's analysis of the density", "program": "our DFT code", "known_error": "In our tests on over 100 crystals, our DFT code's and VASP's mean charges of an element differed by 0.01 e in the median, and by about 0.3 e at most, in perchlorates, where our DFT code's match a calculation with all the electrons."}, "notes": ["A Bader charge is not an oxidation state: in a salt it's usually smaller, and in an alloy it also counts how the atoms share the space.", "Our own script averages the atoms' charges, and gives any maximum of the density on a bond between two like atoms of a non-metal or metalloid to those atoms.", "Electrons between the atoms, as in an electride, count as an atom's unless the density has a maximum there.", "The values leave out spin–orbit coupling.", "The remaining notes are on the crystal's structure and ground state.", "r²SCAN+rVV10 can give a metal moments that are too large, or that the real one lacks, and can choose the wrong order."], "structure": {"cell": {"a": 3.8, "c": 6.243}, "sites": [["Ni", "1a", 0, 0, 0], ["Fe", "1b", 0.5, 0.5, 0], ["Te", "2g", 0, 0.5, 0.2733]], "relaxed_in": "r²SCAN+rVV10", "starting_structure": "a calculated one from the Alexandria database"}, "values": {"mean_charges_e": {"Ni": -0.03, "Fe": 0.59, "Te": -0.28}, "mean_basin_volumes_Å3": {"Ni": 13.9, "Fe": 12.5, "Te": 31.8}}, "ground_state": {"method": "r²SCAN+rVV10", "program": "our DFT code", "energy_above_hull_meV_per_atom": 58, "magnetic_order": "antiferromagnetic"}, "run_times": {"this_property": ["Our DFT code, r²SCAN+rVV10 single point with Bader charges (8 atoms, 1,176 k-points, spin-polarised): 58 s on 16 vCPUs (AMD EPYC)."]}}